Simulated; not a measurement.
{"formula": "Y6RuSe5", "space_group": "C2/m", "property": "orbital make-up of the electronic states", "method": {"name": "r²SCAN, with Löwdin's projections of the states", "program": "our DFT code", "known_error": "In our tests on 61 crystals, our DFT code and VASP agreed within 0.05 eV on a centre and 1 point on a share nine times in ten, but another choice of orbitals often changes a share by 10 to 60% of itself, and typically moves a centre by 0.1 eV, or by 0.3 for an early metal's d and 0.7 for a metal's p."}, "notes": ["Our DFT code projects the states on free atoms' orbitals, made orthogonal by Löwdin's method, and our own script averages over energy, so counts and shares are approximate.", "A shell's centre is the mean energy of the middle 80% of its filled states, over all its element's atoms, and its marks are the means around their 10% and 90% points. Its count includes its share of the bonds, so a formally empty shell has one too.", "Energies are from the Fermi level, and states are counted down to −12 eV, or −17 for Y 4d and Se 4p. A shell may have gaps between its marks, so its centre is a mean and needn't be a level. Weight in a distant band can pull a mark far out, and the centre too.", "Densities of states are of both spins, and are converged to about 5%, except beside narrow peaks and in dips. Those at the Fermi level are averaged over about 0.1 eV, so beside a steep edge they take in its tail.", "The rest of the states lies in shells that aren't named, such as most elements' outer s, or in no orbital, as between the atoms. Most metals' empty p shells aren't projected on, so their neighbours' counts and shares take in part of that weight.", "The d shell of Y is wide enough to take in part of the neighbours' states, so its weight in the filled states and at the Fermi level can be too high.", "These states are calculated without spin–orbit coupling, which would split Se 4p."], "caution": "The crystal's structure or ground state is in some doubt; see the notes after the results.", "structure": {"cell": {"a": 7.153, "b": 12.382, "c": 7.125, "beta": 109.56}, "sites": [["Y", "4i", 0.2281, 0, 0.766], ["Y", "8j", 0.2303, 0.1543, 0.2316], ["Ru", "2a", 0, 0, 0], ["Se", "2d", 0, 0.5, 0.5], ["Se", "4g", 0, 0.3348, 0], ["Se", "4h", 0, 0.1754, 0.5]], "relaxed_in": "r²SCAN", "starting_structure": "a calculated one from the Alexandria database"}, "values": {"filled_shells": {"Y 4d": {"electrons_per_atom": 2.0, "centre_eV": null, "lower_mark_eV": null, "upper_mark_eV": -0.3}, "Ru 4d": {"electrons_per_atom": 7.4, "centre_eV": -2.21, "lower_mark_eV": -2.7, "upper_mark_eV": -2.0}, "Se 4p": {"electrons_per_atom": 4.7, "centre_eV": -4.67, "lower_mark_eV": -5.8, "upper_mark_eV": -3.6}}, "states_at_the_fermi_level_per_eV_per_atom": 0.45, "mean_states_per_eV_per_atom_in_ranges_from_the_fermi_level": {"−1.5 to 0 eV": 0.22, "−0.3 to 0 eV": 0.42, "0 to 0.3 eV": 0.47, "0 to 1.5 eV": 0.46}, "shares_at_the_fermi_level_percent": {"Y 4d": 77, "Se 4p": 5, "Ru 4d": 4, "the rest": 14}, "states_at_the_fermi_level_per_eV_per_atom_of_its_element": {"Y 4d": 0.69, "Ru 4d": 0.2, "Se 4p": 0.056}}, "ground_state": {"method": "r²SCAN", "program": "our DFT code", "energy_above_hull_meV_per_atom": 0, "magnetic_order": "antiferromagnetic", "kind_of_order_is_decided_in_this_method": false}, "notes_on_the_results": {"notes": ["Part of Y 4d lies far down, among the s bands, which pull its lower mark down to −9.0 eV, and can pull its centre too, which comes out at −3.19 eV, so neither is given as a value.", "Within 1.5 eV of the Fermi level the density of states, per eV and atom and averaged over about 0.1 eV, is highest (0.69) at the upper end of that range. Unaveraged, it is under 0.002, as in a gap or a very light band, from about −1.78 to −0.78 eV.", "The remaining notes are on the crystal's structure and ground state.", "The magnetic order is undecided, since the lowest states are too close to rank with confidence. DFT often gives a metal weak moments that the real one lacks, so this one's may not be real.", "In its magnetic order, a distortion strains the crystal by up to 0.2%, which is averaged out in the structure that is given."]}, "run_times": {"this_property": ["Our DFT code, r²SCAN single point with density of states (24 atoms, 90 k-points, 600-point k-mesh for the density of states, spin-polarised): 5.6 min on 16 vCPUs (AMD EPYC)."]}}